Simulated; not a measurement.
{"formula": "PrAlO3", "space_group": "R-3c", "property": "the elastic constants, and the bulk, shear and Young's moduli, in a hybrid", "method": {"name": "small strains in a hybrid, starting from the crystal as relaxed in r²SCAN0", "program": "dft", "run_in": "r²SCAN0", "as_run": ["The DFT code strained the relaxed crystal in r²SCAN0. Its stresses are corrected for a coarse k-mesh by runs of r²SCAN."], "in_general": "The crystal is strained slightly along each independent direction, in the hybrid that relaxed it and its own magnetic order. Each cell's atoms are relaxed on a coarse k-mesh, and r²SCAN's change of stress on a fine one corrects for that, except in a magnetic or correlated insulator, or where a strain nearly closes r²SCAN's gap. The moduli are Hill's means at 0 K. The DFT code relaxes the crystal and each strained cell's atoms, and gives the stresses. Our own scripts combine them and fit the constants.", "caveats": ["Our PAW files hold the 4f electrons of Pr in the core, as those of a trivalent ion, so its 4f moments and levels are left out unless a method treats that shell by name."]}, "notes": ["The DFT code strained the relaxed crystal in r²SCAN0. Its stresses are corrected for a coarse k-mesh by runs of r²SCAN."], "structure": {"cell": {"a": 5.321, "c": 12.925}, "sites": [["Pr", "6a", 0, 0, 0.25], ["Al", "6b", 0, 0, 0], ["O", "18e", 0.4605, 0, 0.25]], "relaxed_in": "r²SCAN0", "starting_structure": "a calculated one from the Materials Project"}, "values": {"bulk_modulus_in_GPa": 217, "shear_modulus_in_GPa": 128, "Young's_modulus_in_GPa": 321}, "notes_on_the_results": {"notes": ["Elastic constants in GPa (atoms relaxed under strains of about 1%, x along a and y in the plane of a and b): C₁₁ = 386, C₁₂ = 151, C₁₃ = 106, C₃₃ = 457, C₄₄ = 137, C₁₄ = 44.0.", "A polycrystal, by Hill's mean: bulk modulus 217 GPa, shear modulus 128 GPa, Young's modulus 321 GPa, Poisson's ratio 0.25.", "Held at the hybrid's lattice and not its own, and with its atoms relaxed, r²SCAN gives a bulk modulus of 221 GPa and a shear modulus of 125 GPa."]}, "run_times": {"this_calculation": ["r²SCAN relaxation in a fixed cell for the elastic constants (10 atoms, 6×6×6 k-mesh, 2 steps): 25 s on 4 vCPUs (Intel Xeon).", "r²SCAN relaxation in a fixed cell for the elastic constants, 4 runs (10 atoms, 6×6×6 k-mesh): from 11 s (7 steps) to 25 s (14 steps) on 16 vCPUs, summing to 69 s.", "r²SCAN0 relaxation in a fixed cell for the elastic constants, 4 runs (10 atoms, 3×3×3 k-mesh): from 19 s (2 steps) to 87 s (6 steps) on 16 vCPUs, summing to 2.4 min.", "r²SCAN single point for the elastic constants, 8 runs (10 atoms): from 2 s (3×3×3 k-mesh) to 15 s (6×6×6 k-mesh) on 4 vCPUs, summing to 46 s.", "Together these used 62 vCPU-minutes."]}}